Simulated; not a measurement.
{"formula": "Zn3O(SO4)2", "space_group": "P2_1/m", "property": "vacancy", "of": {"defect": "Zn vacancy", "charge": 0}, "method": {"name": "r²SCAN supercell, relaxed in a fixed cell", "program": "dft", "known_error": "In 25 pure metals the vacancy's energy was 0.3 eV from the measured one on average and up to 1.1 eV off, and five vacancies other than O's in compounds with a gap were 0.2 to 1.1 eV too low; no alloy or metallic compound was checked, and of magnetic compounds only two oxides, whose O vacancies were 0.3 and 0.9 eV too high."}, "notes": ["Only the neutral defect was calculated, though in a crystal with a gap a charged one may cost less.", "An element's sites are numbered in the order in which the structure lists them.", "The remaining notes are on the crystal's structure and ground state.", "The gap in r²SCAN is typically 20 to 30% too narrow, by our tests."], "values": {"formation_energy_with_its_atom_put_in_its_element_eV": null, "element_as": null, "change_of_net_moment_muB": null}, "structure": {"cell": {"a": 7.397, "b": 6.651, "c": 7.934, "beta": 117.83}, "sites": [["Zn", "2a", 0, 0, 0], ["Zn", "2e", 0.1662, 0.25, 0.7778], ["Zn", "2e", 0.3743, 0.25, 0.2572], ["S", "2e", 0.5556, 0.25, 0.7143], ["S", "2e", 0.8489, 0.25, 0.3], ["O", "2e", 0.1301, 0.25, 0.008], ["O", "2e", 0.3983, 0.25, 0.5135], ["O", "2e", 0.4529, 0.25, 0.8351], ["O", "2e", 0.6333, 0.25, 0.2556], ["O", "2e", 0.9775, 0.25, 0.506], ["O", "4f", 0.1085, 0.5698, 0.7869], ["O", "4f", 0.3108, 0.5703, 0.2422]], "relaxed_in": "r²SCAN", "starting_structure": "a measured one from the Crystallography Open Database"}, "ground_state": {"method": "r²SCAN", "program": "dft", "energy_above_hull_meV_per_atom": 6, "magnetic_order": "none"}, "notes_on_the_results": {"notes": ["Its energy isn't settled. Of the 71 atoms over 5.1 Å away, it moves 2 by more than the 0.5 Å that is allowed. The largest such move is O's 0.53 Å, so the supercell may be too small for it, or the crystal unstable. In a supercell of 112 atoms that repeats every 10.4 Å, the calculation gave 6.22 eV for the vacancy on Zn1, against hcp Zn (space group P6_3/mmc). The vacancy is set against the supercell relaxed without it, which lies 0.16 eV under the undistorted crystal. The cell's net moment changed by 2.00 μB. A lone vacancy's energy in this crystal may be very different, so nothing here counts as a value. A learned potential (PET-OMat) finds the crystal itself ready to distort, as DFT does, so DFT started from the undistorted crystal. There was no general search for other minima, and one may be lower. 12 further starting structures for DFT had a new bond between two of the vacancy's anions. One of those gave the lowest form, though those anions moved apart again. Its lead over the other forms may include the crystal's own gain."]}, "run_times": {"this_property": ["The learned potential PET-OMat, relaxations of a supercell with a vacancy (111 atoms, 3 defect positions): 3.1 min on 16 vCPUs (AMD EPYC).", "r²SCAN relaxation in a fixed cell, 31 runs (9 k-points): from 72 s (111 atoms, 11 steps) to 4.7 min (111 atoms, spin-polarised, 13 steps) on 16 vCPUs (AMD EPYC), summing to 79 min.", "r²SCAN single point, 39 runs: from 35 s (111 atoms, 9 k-points, spin-polarised) to 2.1 min (111 atoms, 12 k-points, spin-polarised) on 16 vCPUs (AMD EPYC), summing to 53 min.", "r²SCAN single point, 2 runs (28 atoms): 18 s (36 k-points) and 18 s (48 k-points) on 4 vCPUs (AMD EPYC).", "Together these used 36 vCPU-hours.", "Its runs, timed or not, include those on the perfect crystal, but not any shared ones behind its element's energy."]}}